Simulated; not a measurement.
{"formula": "Tl2CaO4", "space_group": "Cmcm", "property": "effective masses", "method": {"name": "r²SCAN without spin–orbit coupling or phonons, as the bare bands' conductivity masses, averaged over each edge's carriers at 300 K", "program": "The DFT code and BoltzTraP2 26.3.1"}, "notes": ["A carrier's mass is the harmonic mean over directions.", "The distance to the next band is the least at one k-point, among the states within 0.1 eV of the edge.", "Coordinates of k are in the reciprocal axes of the conventional cell."], "caution": "Some of these results are doubtful; see the notes after them.", "structure": {"cell": {"a": 3.335, "b": 11.074, "c": 10.51}, "sites": [["Tl", "8f", 0, 0.3655, 0.072], ["Ca", "4c", 0, 0.1089, 0.25], ["O", "4a", 0, 0, 0], ["O", "4c", 0, 0.4619, 0.25], ["O", "8f", 0, 0.2804, 0.617]], "relaxed_in": "r²SCAN", "starting_structure": "a measured one from the Crystallography Open Database"}, "values": {"electron_mass_mₑ": 0.21, "electron_masses_by_direction_mₑ": {"along c": 0.16, "along b": 0.25, "along a": 0.26}, "electron_density_of_states_mass_mₑ": 0.21, "effective_density_of_conduction_states_at_300_K_per_cm3": 2.5e+18, "conduction_bottom_at": "Γ", "distance_to_the_next_conduction_band_eV": 2.04, "hole_mass_mₑ": 1.3, "hole_masses_by_direction_mₑ": {"along c": 0.75, "along b": 1.7, "along a": 2.3}, "hole_density_of_states_mass_mₑ": 1.3, "effective_density_of_valence_states_at_300_K_per_cm3": 3.8e+19, "valence_top_at": "zone-boundary point k = (0, 1, 0)", "distance_to_the_next_valence_band_eV": 0.4}, "ground_state": {"method": "r²SCAN", "program": "dft", "energy_above_hull_meV_per_atom": 0, "magnetic_order": "none"}, "notes_on_the_results": {"notes": ["The gap of these bands, 0.37 eV, is well under HSE06's with spin–orbit coupling, 1.02, so a light band's mass is probably too light.", "The remaining notes are on the crystal's structure and ground state.", "In r²SCAN, a gap as narrow as this crystal's is often half the real one, or less."], "on_the_method": {"known_error": "These bands' gap is far from HSE06's, which our tests don't cover, and a light band's mass can then be off by a factor of two or more."}}, "run_times": {"this_property": ["r²SCAN single point with band energies, 6 runs (14 atoms, 108 k-points): from 9 s (bands at 66 k-points) to 17 s (bands at 289 k-points) on 16 vCPUs (AMD EPYC), summing to 70 s.", "BoltzTraP2, band interpolation and Boltzmann transport (14 atoms, 3 bands, 650 irreducible k-points): 30 s on 4 vCPUs (AMD EPYC).", "Together these used 21 vCPU-minutes."]}}